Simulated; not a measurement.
{"formula": "Cs2NaTl3Br6", "space_group": "C2/m", "property": "relaxed structure and formation energy", "method": {"name": "r²SCAN+rVV10", "program": "our DFT code"}, "notes": ["A learned potential took the relaxation's first steps, and DFT finished it. No distortion of lower symmetry was looked for, except any that an order of spins or orbitals brings, so the crystal may be unstable against one.", "The values with spin–orbit coupling rest on a further run, with no atom moved. All the others leave it out. In our tests on six compounds, our DFT code and VASP differed by 0.01 eV per atom on average in the coupling's effect on the formation energy.", "The hull is built from a list of measured and predicted phases of these elements, in the same method. Most of those were relaxed by a learned potential and then loosely by DFT, which in a few left the potential's cell as it was.", "Without spin–orbit coupling, which lowers free atoms of Tl, Pb, Bi and Po, the cohesive energy is too high.", "A label such as Tl1 counts that element's sites, in the structure's order.", "The formation energy is relative to bcc Cs, bcc Na, hcp Tl and solid Br₂.", "Our list of phases has no other structure of this formula, so none was compared.", "Without spin–orbit coupling, the gap in r²SCAN+rVV10 of a halide of Tl or Pb is typically about 10% too narrow.", "With spin–orbit coupling a gap in r²SCAN+rVV10 is usually too narrow, so it needn't be nearer the real one than the gap without."], "values": {"formation_energy_eV_per_atom": -1.405, "energy_above_hull_meV_per_atom": 58, "cohesive_energy_eV_per_atom": 2.96, "band_gap_eV": 3.37, "gap_is_direct": false, "least_direct_gap_eV": 3.48, "density_g_per_cm3": 5.09, "volume_Å3_per_atom": 37.58, "magnetic_order": "none", "formation_energy_with_spin_orbit_eV_per_atom": -1.362, "band_gap_with_spin_orbit_eV": 3.15, "least_direct_gap_with_spin_orbit_eV": 3.26, "dimensions_of_bonding": 3, "is_polar": false, "nearest_neighbours_Å": {"Na–Br": 3.03, "Tl–Br": 3.21, "Cs–Br": 3.5}, "neighbours": {"Cs": "6 Br (2 at 3.50, 2 at 3.51 and 2 at 3.53 Å) [CsBr₆ octahedron, angles 78 to 97°]", "Na": "6 Br (4 at 3.03 and 2 at 3.19 Å) [NaBr₆ octahedron, angles 86 to 94°]", "Tl1": "6 Br (4 at 3.26 and 2 at 3.55 Å) [TlBr₆ octahedron, angles 79 to 101°]", "Tl2": "6 Br (2 at 3.21, 2 at 3.25 and 2 at 3.62 Å)", "Br1": "1 Na at 3.19 Å, 3 Tl (2 at 3.21 and 1 at 3.55 Å) and 2 Cs at 3.53 Å", "Br2": "1 Na at 3.03 Å, 3 Tl (1 at 3.25, 1 at 3.26 and 1 at 3.62 Å) and 2 Cs at 3.50 and 3.51 Å"}, "lowest_mixture_of_other_formulas": [{"formula": "TlBr", "space_group": "Pm-3m", "share_of_atoms": 0.5, "formation_energy_eV_per_atom": -0.954, "structure_is_from": "the Materials Project"}, {"formula": "CsBr", "space_group": "Pm-3m", "share_of_atoms": 0.333, "formation_energy_eV_per_atom": -2.06, "structure_is_from": "the Materials Project"}, {"formula": "NaBr", "space_group": "Fm-3m", "share_of_atoms": 0.167, "formation_energy_eV_per_atom": -1.8, "structure_is_from": "the Materials Project"}], "energy_above_that_mixture_meV_per_atom": 58}, "structure": {"cell": {"a": 8.377, "b": 14.261, "c": 8.027, "beta": 109.83}, "sites": [["Cs", "4g", 0, 0.3365, 0], ["Na", "2a", 0, 0, 0], ["Tl", "2d", 0, 0.5, 0.5], ["Tl", "4h", 0, 0.1719, 0.5], ["Br", "4i", 0.208, 0, 0.7327], ["Br", "8j", 0.2247, 0.1453, 0.2439]], "relaxed_in": "r²SCAN+rVV10", "before_relaxation": {"source": "a calculated one from the Alexandria database", "space_group": "C2/m", "cell": {"a": 8.478, "b": 14.731, "c": 8.308, "beta": 110.13}, "sites": [["Cs", "4g", 0, 0.3326, 0], ["Na", "2a", 0, 0, 0], ["Tl", "2d", 0, 0.5, 0.5], ["Tl", "4h", 0, 0.1622, 0.5], ["Br", "4i", 0.2171, 0, 0.7399], ["Br", "8j", 0.2273, 0.1447, 0.2448]]}}, "notes_on_the_results": {"notes": ["Through its 6 Br, Na shares edges with 6 Tl, and corners with 6 Tl. Through its 6 Br, each Tl shares edges with 2 Na and 6 Tl, and corners with 2 Na. That count leaves out Cs.", "No moments survive from a start with parallel spins.", "The band gap is indirect, from a point near k = (0.6, 0.02, −0.01) to the zone-boundary point k = (0, 0, 0.5). The least direct gap lies at the zone-boundary point k = (0, 0, 0.5). Here k is in the reciprocal axes of the conventional cell."], "on_the_method": {"known_error": "On compounds with a large volume per atom in our tests, it missed measured formation enthalpies by 0.06 eV per atom and volumes by 1.7% on average. Its competing phases and elements may have used any of our builds. Put on one zero, their energies agreed within 0.13 meV per atom in nine of ten, but about one magnetic run in fifty ended in another state."}}, "run_times": {"relaxation_and_ground_state": ["The learned potential PET-MAD, first guess at the structure, which DFT may not use (12 atoms): 10 s on 4 vCPUs (Intel Xeon).", "Our DFT code, r²SCAN+rVV10 single point, 2 runs (12 atoms): 11 s (20 k-points) and 17 s (3×3×3 k-mesh, spin-polarised) on 4 vCPUs (Intel Xeon).", "Our DFT code, r²SCAN+rVV10 relaxation, 2 runs (12 atoms): 12 s (96 k-points, 2 steps) and 18 s (3×3×3 k-mesh, 8 steps) on 16 vCPUs (Intel Xeon).", "Our DFT code, r²SCAN+rVV10 single point with band energies, 2 runs (12 atoms, 3×3×3 k-mesh): 16 s (bands at 77 k-points) and 16 s (bands at 49 k-points) on 16 vCPUs (Intel Xeon).", "Our DFT code, r²SCAN+rVV10 single point with band energies (12 atoms, 3×3×3 k-mesh, bands at 17 k-points): 12 s on 4 vCPUs (Intel Xeon).", "Our DFT code, r²SCAN+rVV10+SOC single point with band energies, 2 runs (12 atoms, 20 k-points): 13 s (bands at 12 k-points) and 23 s (with a search for the band edges over many further k-points) on 16 vCPUs (Intel Xeon).", "Together these used 29 vCPU-minutes."]}}